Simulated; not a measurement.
{"formula": "Zr5Co2Pd", "space_group": "I4/mcm", "property": "electric field gradients and quadrupole couplings", "method": {"name": "r²SCAN", "program": "our DFT code", "known_error": "In our tests on 74 crystals, none a known magnet or with a U, 83 quadrupole couplings lay typically 10% from the measured ones, but small ones can be far off, and in four salts with nearly degenerate d orbitals Fe's Mössbauer splittings were mostly 1.6 to 3 times too large."}, "notes": ["The gradients are for atoms at rest. Vzz is the tensor's principal value of largest size. A coupling is the size of eQVzz/h, for the isotope's tabulated quadrupole moment Q (Stone, IAEA, INDC(NDS)-0833, 2021). A site's number counts its element's sites in the structure's order.", "The gradient at Pd is what is left of large parts that cancel. In our repeats of gradients over 0.3 × 10²¹ V/m² that passed our other checks, our DFT code's and VASP's sizes differed by over a quarter at 3 of 36 sites of Pd and 12 of 55 of Pt.", "The gradients are those of the magnetic state, whose order, uneven filling of the orbitals or slight distortion can give a site a gradient or an asymmetry that the structure's symmetry forbids. Where it makes a site's atoms differ, the largest is given. An NQR line leaves out the hyperfine field of that order, which would split it.", "The remaining notes are on the crystal's structure and ground state.", "r²SCAN puts the magnetic metals Cr, Fe and Co too low in energy beside many of their compounds, so one that has been made can seem unstable, most of all where that element is among its competing phases."], "caution": "Some of these results are doubtful; see the notes after them.", "structure": {"cell": {"a": 7.267, "c": 11.246}, "sites": [["Zr", "4c", 0, 0, 0], ["Zr", "16l", 0.1562, 0.6562, 0.1411], ["Co", "8h", 0.3718, 0.8718, 0], ["Pd", "4a", 0, 0, 0.25]], "relaxed_in": "r²SCAN", "starting_structure": "a calculated one from the Alexandria database"}, "values": {"sites": {"Zr1": {"Vzz_1e21_V_per_m2": 9.49, "asymmetry": 0.02, "isotope": "91Zr", "quadrupole_coupling_size_MHz": 40.4, "highest_NQR_line_MHz": 12.1}, "Zr2": {"Vzz_1e21_V_per_m2": 4.53, "asymmetry": 0.11, "isotope": "91Zr", "quadrupole_coupling_size_MHz": 19.3, "highest_NQR_line_MHz": 5.76}, "Co": {"Vzz_1e21_V_per_m2": -2.74, "asymmetry": 0.99, "isotope": "59Co", "quadrupole_coupling_size_MHz": 27.9, "highest_NQR_line_MHz": 5.35}, "Pd": {"Vzz_1e21_V_per_m2": 7.34, "asymmetry": 0.01, "isotope": "105Pd", "quadrupole_coupling_size_MHz": 117, "highest_NQR_line_MHz": 35.2}}}, "ground_state": {"method": "r²SCAN", "program": "our DFT code", "energy_above_hull_meV_per_atom": 65, "magnetic_order": "antiferromagnetic", "kind_of_order_is_decided_in_this_method": false}, "notes_on_the_results": {"notes": ["By Löwdin's projections, Co's d orbitals hold 7.87 electrons, and dxy + dx²−y² − (dxz + dyz)/2 − dz² is +0.04, with z along the axis of Vzz. These counts move charge from anions to cations, so they compare only between sites with like neighbours, and to about 0.03 electron. A positive imbalance makes Vzz more positive, but uneven p orbitals, which aren't counted, often outweigh it.", "At Zr1, Zr2 and Pd, a coarser mesh of k-points may change the gradient by up to a quarter, or by 0.04 × 10²¹ V/m² where it is small.", "Where the asymmetry is near 1, Vzz's sign and axis say little.", "The remaining notes are on the crystal's structure and ground state.", "The magnetic order is undecided, since the lowest states are too close to rank with confidence. DFT often gives a metal weak moments that the real one lacks, so this one's may not be real."]}, "run_times": {"this_property": ["Our DFT code, r²SCAN single point with electric field gradients, 2 runs (32 atoms, spin-polarised): 99 s (96 k-points) and 4.7 min (245 k-points) on 16 vCPUs (Intel Xeon).", "Our DFT code, r²SCAN single point (32 atoms, 150 k-points, spin-polarised): 88 s on 16 vCPUs (AMD EPYC).", "Together these used 2.1 vCPU-hours."]}}